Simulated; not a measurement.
{"formula": "LiYF4", "space_group": "I4_1/a", "property": "sound speeds, the Debye temperature, and rough estimates of the thermal conductivity", "method": {"name": "Christoffel's equation for sound, starting from the crystal as relaxed in revPBE+D3", "program": "dft", "run_in": "revPBE+D3", "by_quantity": ["Debye temperature, longitudinal speed of sound, transverse speed of sound: revPBE+D3, from the elastic constants"], "in_general": "The elastic constants, from strained cells in the ground state's own method, give the speeds and the Debye temperature. Cahill's model gives the conductivity of a glass, and Slack's formula a rough one for the crystal, with no scattering calculated and the anharmonicity guessed from Poisson's ratio. In our test on 51 measured crystals, with r²SCAN's elastic constants, Slack's was typically off by a factor of 2.6, either way. The ground state's own program gives the stresses. Our own scripts fit the elastic constants to them, and apply the published formulas."}, "values": {"longitudinal_sound_speed_of_a_polycrystal_in_km/s": 5.59, "shear_sound_speed_of_a_polycrystal_in_km/s": 2.87, "Debye_mean_of_the_sound_speeds_in_km/s": 3.19, "highest_sound_speed_in_any_direction_in_km/s": 6.23, "lowest_sound_speed_in_any_direction_in_km/s": 2.03, "acoustic_impedance_of_a_polycrystal_in_MRayl": 21.7, "Debye_temperature_from_the_elastic_constants_in_K": 413, "least_lattice_thermal_conductivity_at_300_K_by_Cahill's_model_in_W/(m_K)": 1.03, "lattice_thermal_conductivity_at_300_K_by_Slack's_formula_in_W/(m_K)": 2.5}, "structure": {"origin_choice": 2, "cell": {"a": 5.211, "c": 10.811}, "sites": [["Li", "4a", 0, 0.25, 0.125], ["Y", "4b", 0, 0.25, 0.625], ["F", "16f", 0.1655, 0.0306, 0.7941]], "relaxed_in": "revPBE+D3", "starting_structure": "a measured one from the Crystallography Open Database"}, "notes_on_the_results": {"notes": ["Sound, from the elastic constants by the DFT code's revPBE+D3: in a polycrystal 5.59 km/s lengthwise and 2.87 in shear, from a bulk modulus of 78.6 GPa, a shear modulus of 32.1 GPa and a density of 3.89 g/cm³. Its acoustic impedance is 21.7 MRayl.", "The three waves' speeds in km/s are 5.55, 3.07 and 2.37 along a; 6.23, 3.07 and 3.07 along c. Over all directions they range from 2.03 to 6.23.", "Debye temperature: 413 K, from a mean speed of 3.19 km/s, which is over the single crystal's directions and weights the slowest waves most.", "Cahill's model gives 1.03 W/(m K) at 300 K for the conductivity that its lattice would have as a glass, which is roughly the least that it could have.", "Slack's formula gives 2.5 W/(m K) at 300 K, for 12 atoms in the primitive cell and a Grüneisen parameter of 1.91, which is only guessed from Poisson's ratio, 0.32. No scattering of phonons was calculated."]}, "run_times": {"this_calculation": ["revPBE+D3 relaxation in a fixed cell for the elastic constants, 3 runs (12 atoms, 128 k-points): from 6 s (3 steps) to 17 s (5 steps) on 4 vCPUs (AMD EPYC), summing to 40 s.", "revPBE+D3 relaxation in a fixed cell for the elastic constants, 2 runs (12 atoms, 128 k-points): 18 s (6 steps) and 20 s (5 steps) on 16 vCPUs.", "Together these used 13 vCPU-minutes."]}}